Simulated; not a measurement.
{"material": "amorphous Hf₉₅Al₅ oxynitride with 14% N", "nominal_atomic_percent": {"Al": 1.76, "Hf": 33.38, "N": 9.08, "O": 55.78}, "how_its_cells_were_made": "The learned potential PET-MAD-S 1.6 cooled 6 melts of about 100 atoms (starting temperature 4300 to 4500 K) at 95 to 98 K/ps, with its pressure corrected to DFT's, to 45% of their starting temperature, and then to 300 K in a few ps. VASP, in r²SCAN+rVV10 without spin, then relaxed each glass's atoms and volume at 0 K. Springs kept the hot anions from pairing. So fast a quench leaves more disorder than a real glass has, and the composition may really crystallise or unmix.", "cell": "Number 3 of 6. One cell's values scatter about the glass's.", "atoms_in_the_cell": {"Al": 1, "Hf": 34, "N": 9, "O": 56}, "structure": {"method": "A learned potential's quench, last relaxed in r²SCAN+rVV10 by our DFT code.", "cubic_cell_side_angstrom": 10.628, "positions_angstrom": {"Al": [[3.9, 5.63, 7.3]], "Hf": [[6.11, 7.39, 7.21], [5.33, 0.58, 3.3], [8.06, 1.3, 0.06], [6.21, 3.51, 9.16], [5.85, 6.05, 4.09], [0.96, 5.77, 4.21], [9.17, 5.82, 6.44], [8.65, 7.09, 3.4], [5.72, 0.2, 7.17], [7.23, 8.94, 1.32], [10.47, 4.01, 1.81], [8.49, 5.83, 9.8], [3.19, 8.95, 8.89], [0.24, 7.34, 1.09], [9.92, 10.13, 2.74], [10.53, 2.84, 5.4], [2.09, 0.48, 4.21], [8.3, 10.43, 5.53], [3.6, 3.38, 4.89], [0.72, 8.61, 6.05], [10.37, 3.23, 9.09], [0.98, 6.38, 8.79], [1.36, 0.68, 0.51], [2.65, 3.62, 10.48], [3.7, 8.38, 5.03], [3.06, 8.82, 1.73], [5.43, 6.52, 10.21], [6.87, 3.67, 2.09], [8.45, 8.76, 8.99], [3.46, 5.77, 2.04], [3.16, 2.02, 7.52], [4.64, 0.88, 10.34], [6.96, 3.02, 5.67], [0.23, 0.39, 8.13]], "N": [[5.4, 5.62, 8.38], [9.19, 8.35, 1.78], [10.25, 5.96, 2.6], [3.04, 10.02, 0.03], [10.02, 0.51, 9.91], [4.0, 0.24, 8.36], [1.93, 2.02, 5.7], [7.34, 7.51, 10.38], [3.6, 9.84, 3.44]], "O": [[0.4, 4.83, 5.93], [7.02, 3.83, 7.45], [5.06, 8.15, 8.99], [1.66, 1.67, 8.91], [7.5, 10.04, 10.14], [9.71, 5.0, 8.27], [4.3, 7.46, 0.98], [0.9, 0.99, 2.49], [1.93, 7.2, 2.38], [6.26, 10.42, 4.84], [7.42, 1.29, 6.57], [7.35, 6.67, 5.49], [6.85, 4.89, 0.04], [10.19, 2.2, 7.37], [8.23, 0.26, 1.84], [1.53, 4.41, 8.98], [6.18, 2.33, 0.61], [1.36, 9.34, 8.05], [7.25, 9.29, 7.37], [9.73, 9.82, 6.89], [4.05, 5.01, 0.18], [4.84, 1.86, 6.26], [5.19, 4.83, 2.52], [4.27, 7.15, 3.49], [4.87, 8.98, 6.56], [8.71, 3.96, 5.46], [0.63, 2.74, 0.3], [2.01, 7.29, 5.2], [6.72, 7.66, 2.81], [10.01, 7.06, 4.96], [9.92, 7.52, 9.75], [0.91, 9.4, 1.41], [4.69, 6.58, 5.93], [4.2, 2.85, 9.19], [0.47, 3.65, 3.65], [7.61, 5.24, 3.19], [5.45, 4.24, 5.06], [8.04, 6.87, 7.97], [6.53, 2.31, 3.54], [3.33, 4.04, 6.83], [6.34, 1.33, 9.0], [2.74, 6.85, 7.9], [1.89, 4.59, 1.46], [3.13, 1.86, 0.72], [3.74, 1.82, 3.62], [10.19, 5.28, 0.11], [2.84, 4.92, 3.93], [2.43, 9.81, 5.82], [0.54, 9.67, 4.28], [5.52, 10.37, 1.43], [8.43, 3.07, 9.62], [8.62, 9.15, 4.09], [8.72, 3.0, 1.6], [10.6, 7.17, 7.27], [1.83, 7.42, 10.28], [9.49, 1.17, 4.64]]}}, "density": {"method": "The volume that VASP's r²SCAN+rVV10 gave after the learned potential's quench.", "known_error": "It was 4% from the measured density (root mean square) in 45 oxide glasses and dense films.", "g_per_cm3": 9.85}, "thermal_conductivity": {"method": "Calculated by the harmonic theory of Allen and Feldman, in r²SCAN+rVV10 without spin, by our plane-wave PAW DFT code. That relaxed the cell's atoms again at its volume, to 0.003 eV/Å, and found its force constants by perturbation theory, at 500 eV and Γ. They were interpolated to 4×4×4 wavevectors, with the long-ranged forces of the Born charges. A mode's diffusivity sums its couplings to the others by the heat flux, and we gave that sum's delta function a Gaussian's standard deviation of 1.2 meV, which is four spacings of the lower half of the modes. The modes have Bose–Einstein statistics, and the structure is frozen at every temperature. Anharmonicity, the long free paths of sound waves, any electrons' heat and a film's interfaces are left out.", "known_error": "It usually reads low, and it failed its check on films. For about 55 bulk oxide glasses at room temperature, it gave a median 0.8 of the measured value, and 0.65 to 1.1 for eight in ten. About a quarter of those were measured as diffusivities, which we multiplied by our own heat capacities. For 19 oxide and nitride films the median was 0.8 too, but that range was 0.5 to 1.6, and it predicted the changes between one laboratory's films no better than assuming none. In–Zn and In–Ga–Zn oxides read 0.45 to 0.75, and no oxide of Hf or Zr could be checked. Other temperatures are nearly unchecked, and the cold values can be much lower still, as Si₃N₄'s was at 100 K.", "at_300_k_w_per_m_k": 0.851, "along_x_y_and_z_at_300_k_w_per_m_k": [0.88, 0.851, 0.821], "by_temperature_w_per_m_k": {"100 K": 0.413, "150 K": 0.571, "200 K": 0.695, "250 K": 0.785, "300 K": 0.851, "400 K": 0.932, "500 K": 0.978, "600 K": 1.01}}, "dielectric_response": {"method": "Perturbation theory in r²SCAN+rVV10 by our DFT code, on a shifted 2×2×2 mesh, with the ions' part from the harmonic modes at Γ. One soft mode can dominate that part in a cell.", "known_error": "These weren't themselves checked against measurements. In 356 oxide cells both constants were a median 2% above those of a method in VASP, whose static constant erred by about 25% against measured oxides. That one was 1.6 to 1.8 times too high for five of nine films with much La or Zr, and only 0.4 to 0.6 of the four highest measured constants, those of Nb₂O₅, SrTa₂O₆, LaLuO₃ and a bismuth borate.", "electronic_dielectric_constant": 4.91, "static_dielectric_constant": 22.8, "mean_born_charges_e": {"Al": 3.04, "Hf": 4.95, "N": -3.05, "O": -2.57}}, "run_times": ["r²SCAN+rVV10 relaxation, perturbation theory with a field and Allen–Feldman sums in our DFT code (100 atoms): 895 s on 16 vCPUs (AMD EPYC)."]}